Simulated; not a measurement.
{"material": "amorphous Bi₃₅Ti₂₄Al₁₀Te₃₁ oxide", "family": "optical oxide films and glasses", "design": {"base": "Bi", "second": "Ti", "second_percent": 24, "third": "Te", "third_percent": 31, "fourth": "Al", "fourth_percent": 10}, "nominal_atomic_percent": {"Al": 3.6, "Bi": 12.61, "O": 63.96, "Te": 11.17, "Ti": 8.65}, "method": "One cell of this glass, which learned potentials quenched from the melt and DFT then relaxed. One cell's values scatter about the glass's. Springs kept the hot anions from pairing. So fast a quench leaves more disorder than a real glass has, and the composition may really crystallise or unmix. VASP then calculated the cells in r²SCAN+rVV10 at one k-point, without spin. A cell counts as relaxed if no force is over 0.15 eV/Å. A learned potential proposes how the ions follow a strain or a field, and directions in which it slides are pinned. That can leave one cell's modulus a fifth too high. The moduli are Voigt's averages, an upper bound. Neighbours are counted within 1.32 times the cation's usual distance to its three nearest anions, and their means are over the cations. The mean bond length averages each kind of bond's median. The formation energy is from the elements' crystals and molecules, whose runs had their own cutoff and k-meshes, with no correction. The electrons' responses are plain r²SCAN's. ε∞ and the Born charges are from our DFT code, by perturbation theory on a 3×3×3 mesh, and the ions' part of κ from its r²SCAN+rVV10 forces at one k-point. For the charges and the ions' part, our DFT code first relaxed each cell's atoms and volume again, in r²SCAN+rVV10. ε∞, the other values and any relaxed structure shown are of the cells as VASP had relaxed them. The spectrum is VASP's, of independent electrons on a 2×2×2 mesh, with the empty bands raised by HSE06's shift. Tauc's line is fitted where α is 30,000 to 200,000 per cm, and no gap is given where it ends well below the cells' lowest transitions. The index is at 633 nm, from our DFT code's ε∞, with that spectrum's dispersion.", "check_against_measurements": {"summary": "Against measurements on dense films and bulk glasses of oxides and oxynitrides, this method's mean error, and its root-mean-square error in a change, were: density 1% low and 5% (45 cases); Young's modulus 18% low and 21% (29 cases); index 1% high and 3% (34 cases); dielectric constant κ 3% low and 37% (76 cases); Tauc gap 13% low and 23% (31 cases, and 1 with no value). Over amorphous materials of all sorts, they were 1% high and 2% for 50 bond lengths, and 1% high and 13% for 53 coordination numbers. No formation energy or thermal conductivity was compared. Those cases had ε∞, the Born charges and the forces from VASP, so the index and κ with our DFT code's haven't been compared with measurements.", "properties": {"density": {"bar": "met", "least_change_taken_as_resolved": "12%"}, "Young's modulus": {"bar": "missed, with an error in a change of 21% (23% among films), against a bar of 11% and 64% for predicting no change", "least_change_taken_as_resolved": "26%"}, "refractive index": {"bar": "missed, with an error in a change of 4.1% among films, against a bar of 3.5% and 19% for predicting no change", "least_change_taken_as_resolved": "7%"}, "dielectric constant κ": {"bar": "missed, with an error in a change of 37% (45% among films), against a bar of 15% and 90% for predicting no change", "least_change_taken_as_resolved": "57%"}, "Tauc gap": {"bar": "missed, with an error in a change of 23%, against a bar of 9% and 39% for predicting no change", "least_change_taken_as_resolved": "26%"}, "mean bond length": {"bar": "missed, with an error in a change of 2.7% among films, against a bar of 2% and 22% for predicting no change", "least_change_taken_as_resolved": "4%"}, "mean coordination number": {"bar": "missed, with an error in a change of 13% (15% among films), against a bar of 10% and 69% for predicting no change", "least_change_taken_as_resolved": "17%"}}}, "atoms_in_the_cell": {"Al": 3, "Bi": 13, "O": 64, "Te": 11, "Ti": 9}, "density_g_per_cm3": 6.188, "youngs_modulus_gpa": 58.279, "mean_coordination": 5.083, "mean_bond_length_angstrom": 2.113, "formation_energy_ev_per_atom": -1.944, "static_dielectric_constant": 26.196, "refractive_index": 2.247, "tauc_gap_ev": 3.707, "bulk_modulus_gpa": 38.076, "shear_modulus_gpa": 23.407, "electronic_dielectric_constant": 4.755, "hse06_gap_between_levels_at_gamma_ev": 3.837, "failures": [], "structure_from_the_learned_potential": {"cubic_cell_side_angstrom": 11.522, "positions_angstrom": {"Al": [[6.004, 7.35, 11.473], [11.423, 7.556, 7.032], [8.513, 4.065, 6.59]], "Bi": [[7.939, 1.573, 8.9], [5.648, 6.04, 5.877], [3.066, 3.479, 6.618], [11.003, 1.674, 7.185], [0.629, 4.903, 9.13], [4.469, 10.212, 0.127], [10.145, 10.282, 9.002], [6.364, 3.502, 3.415], [2.025, 8.71, 8.95], [8.455, 4.429, 0.398], [4.514, 8.389, 3.164], [1.445, 10.507, 5.462], [5.967, 9.073, 8.296]], "O": [[2.734, 4.833, 8.947], [9.303, 11.158, 11.09], [7.124, 4.614, 5.62], [7.427, 3.841, 8.264], [9.036, 2.418, 7.107], [1.216, 0.407, 3.135], [1.128, 4.923, 11.328], [6.221, 8.846, 10.434], [5.648, 6.205, 10.226], [0.491, 4.036, 6.698], [0.832, 9.037, 6.884], [4.888, 5.195, 7.825], [7.23, 7.387, 7.577], [7.278, 6.801, 1.022], [10.792, 9.868, 4.278], [9.897, 7.977, 7.862], [6.132, 4.189, 1.127], [10.468, 5.398, 1.784], [0.154, 0.805, 11.359], [9.031, 8.591, 10.505], [2.833, 1.129, 6.442], [3.561, 10.107, 5.943], [9.403, 5.385, 7.44], [4.355, 4.364, 5.157], [2.091, 5.614, 5.015], [10.438, 3.226, 0.507], [1.455, 2.573, 1.57], [10.392, 1.088, 4.666], [8.302, 3.864, 2.43], [2.728, 7.225, 10.61], [0.941, 2.464, 9.032], [5.002, 10.69, 2.162], [5.812, 1.712, 2.215], [3.728, 5.172, 0.084], [0.666, 7.416, 0.893], [4.943, 2.399, 7.464], [7.941, 2.017, 4.143], [9.697, 3.934, 5.115], [9.064, 7.061, 3.492], [7.676, 9.56, 1.289], [0.17, 8.97, 10.211], [1.528, 5.111, 2.355], [1.875, 9.376, 3.584], [1.843, 2.842, 4.451], [9.355, 1.142, 1.882], [6.658, 8.393, 3.497], [7.712, 10.517, 9.076], [4.854, 6.287, 3.733], [5.333, 3.263, 10.206], [2.419, 10.401, 0.952], [0.918, 11.25, 8.792], [6.519, 11.494, 0.143], [11.158, 6.591, 5.63], [10.008, 1.077, 9.048], [10.431, 6.292, 10.29], [9.884, 8.159, 1.44], [4.862, 8.271, 0.983], [4.3, 11.031, 8.517], [1.002, 6.909, 8.258], [9.924, 11.055, 6.72], [4.124, 7.726, 8.459], [3.037, 6.894, 2.288], [8.364, 2.333, 10.91], [3.773, 3.744, 2.636]], "Te": [[10.815, 7.042, 2.707], [9.438, 10.977, 4.894], [0.213, 4.9, 5.033], [6.725, 0.053, 2.069], [4.529, 3.496, 0.427], [1.506, 0.991, 10.057], [2.596, 2.005, 2.964], [0.99, 10.304, 2.165], [8.696, 6.674, 8.621], [9.596, 2.657, 3.486], [4.42, 0.147, 6.755]], "Ti": [[9.849, 1.388, 0.183], [2.211, 6.383, 0.742], [5.66, 3.709, 8.485], [3.207, 5.33, 3.549], [7.901, 7.965, 2.288], [10.676, 7.811, 11.164], [3.968, 6.166, 9.501], [0.423, 4.142, 1.232], [7.889, 10.003, 10.975]]}}, "structure_relaxed_by_dft": {"cubic_cell_side_angstrom": 11.492, "positions_angstrom": {"Al": [[5.977, 7.32, 11.423], [11.367, 7.512, 6.992], [8.501, 4.056, 6.583]], "Bi": [[7.89, 1.543, 8.89], [5.646, 6.026, 5.85], [3.023, 3.535, 6.606], [10.977, 1.683, 7.163], [0.584, 4.88, 9.15], [4.445, 10.173, 0.08], [10.121, 10.262, 8.97], [6.373, 3.533, 3.423], [1.992, 8.704, 8.874], [8.466, 4.448, 0.4], [4.481, 8.372, 3.161], [1.435, 10.51, 5.437], [5.946, 9.057, 8.242]], "O": [[2.714, 4.806, 8.972], [9.262, 11.147, 11.081], [7.162, 4.627, 5.546], [7.367, 3.868, 8.186], [8.974, 2.386, 7.09], [1.212, 0.438, 3.104], [1.153, 4.936, 11.336], [6.205, 8.826, 10.389], [5.629, 6.185, 10.156], [0.483, 4.008, 6.719], [0.825, 8.985, 6.831], [4.804, 5.142, 7.754], [7.208, 7.311, 7.545], [7.264, 6.784, 0.996], [10.709, 9.814, 4.259], [9.847, 7.949, 7.825], [6.141, 4.192, 1.126], [10.458, 5.407, 1.776], [0.172, 0.79, 11.301], [9.021, 8.58, 10.467], [2.753, 1.121, 6.548], [3.539, 10.122, 5.948], [9.401, 5.351, 7.478], [4.388, 4.318, 5.111], [2.113, 5.518, 5.079], [10.453, 3.23, 0.484], [1.522, 2.569, 1.544], [10.344, 1.048, 4.638], [8.332, 3.862, 2.435], [2.714, 7.229, 10.577], [0.949, 2.452, 9.031], [4.966, 10.664, 2.145], [5.766, 1.719, 2.213], [3.761, 5.188, 0.126], [0.674, 7.417, 0.929], [4.898, 2.354, 7.466], [7.945, 2.013, 4.127], [9.722, 3.895, 5.145], [9.018, 7.007, 3.477], [7.647, 9.539, 1.275], [0.191, 8.953, 10.198], [1.524, 5.083, 2.414], [1.868, 9.392, 3.524], [1.874, 2.813, 4.436], [9.366, 1.17, 1.878], [6.648, 8.388, 3.495], [7.691, 10.534, 9.032], [4.866, 6.259, 3.7], [5.357, 3.259, 10.205], [2.393, 10.436, 0.914], [0.921, 11.224, 8.742], [6.463, 11.469, 0.136], [11.102, 6.522, 5.6], [9.985, 1.083, 9.048], [10.418, 6.267, 10.308], [9.86, 8.158, 1.458], [4.828, 8.233, 0.968], [4.356, 10.999, 8.489], [0.969, 6.867, 8.23], [9.928, 11.013, 6.704], [4.109, 7.707, 8.419], [3.001, 6.874, 2.334], [8.361, 2.356, 10.883], [3.788, 3.73, 2.622]], "Te": [[10.776, 7.036, 2.718], [9.382, 10.926, 4.901], [0.189, 4.83, 5.036], [6.662, 0.07, 2.055], [4.54, 3.505, 0.441], [1.527, 0.971, 10.015], [2.63, 1.984, 2.957], [0.971, 10.323, 2.123], [8.663, 6.66, 8.611], [9.599, 2.611, 3.448], [4.386, 0.216, 6.745]], "Ti": [[9.848, 1.409, 0.153], [2.226, 6.381, 0.744], [5.621, 3.692, 8.466], [3.203, 5.295, 3.568], [7.874, 7.938, 2.283], [10.67, 7.804, 11.162], [3.931, 6.162, 9.47], [0.448, 4.125, 1.268], [7.872, 9.975, 10.956]]}}, "run_times": ["r²SCAN response to a field in our DFT code, 8 runs (97 to 100 atoms): 32 to 43 s each on one H100.", "r²SCAN+rVV10 relaxation in our DFT code, 4 runs (97 to 100 atoms): 219 to 537 s each on 8 vCPUs (Intel Xeon).", "r²SCAN+rVV10 force constants in our DFT code, along moves proposed by the learned potential PET-MAD-S 1.6, 4 runs (97 to 100 atoms): 151 to 431 s each on 8 vCPUs (AMD EPYC, Intel Xeon)."]}